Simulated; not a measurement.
{"formula": "YZr2Ga6", "space_group": "P6/mmm", "property": "relaxed structure and formation energy", "method": {"name": "r²SCAN", "program": "dft", "known_error": "On alloys and other crystals with few anions or none in our tests, it missed measured formation enthalpies by 0.05 eV per atom and volumes by 1.5% on average. Its competing phases and elements may have used any of our builds. Put on one zero, their energies agreed within 0.13 meV per atom in nine of ten, but about one magnetic run in fifty ended in another state."}, "notes": ["A learned potential took the relaxation's first steps, and DFT finished it. No distortion of lower symmetry was looked for, except any that an order of spins or orbitals brings, so the crystal may be unstable against one.", "The hull is built from a list of measured and predicted phases of these elements, in the same method. Most of those were relaxed by a learned potential and then loosely by DFT, which in a few left the potential's cell as it was.", "In our tests the cohesive energies of 22 transition metals missed by 0.4 eV per atom on average, and a compound carries its elements' errors in proportion.", "The states at the Fermi level are averaged over about 0.1 eV.", "The formation energy is relative to hcp Y (ferromagnetic in r²SCAN, unlike the real metal; the moments lower that metal by about 40 meV per Y atom), ω-Zr (lower in r²SCAN than its usual form) and α-Ga.", "Our list of phases has no other structure of this formula, so none was compared."], "values": {"formation_energy_eV_per_atom": -0.621, "energy_above_hull_meV_per_atom": 65, "cohesive_energy_eV_per_atom": 4.24, "band_gap_eV": 0.0, "states_at_fermi_level_per_eV_per_atom": 0.29, "unenhanced_sommerfeld_coefficient_mJ_per_K2_per_mol_of_atoms": 0.69, "density_g_per_cm3": 6.85, "volume_Å3_per_atom": 18.58, "magnetic_order": "none", "dimensions_of_bonding": 3, "is_polar": false, "nearest_neighbours_Å": {"Ga–Ga": 2.34, "Zr–Ga": 3.04, "Y–Ga": 3.06}, "neighbours": {"Y": "12 Ga at 3.06 Å", "Zr": "12 Ga at 3.04 Å and 2 Zr at 3.80 Å", "Ga": "3 Ga (1 at 2.34 and 2 at 2.40 Å), 4 Zr at 3.04 Å and 2 Y at 3.06 Å"}, "shortest_distances_of_other_pairs_Å": {"Y–Y": 3.8}, "lowest_mixture_of_other_formulas": [{"formula": "ZrGa2", "space_group": "Imma", "share_of_atoms": 0.667, "formation_energy_eV_per_atom": -0.642, "structure_is_from": "our own calculations"}, {"formula": "YGa2", "space_group": "P6/mmm", "share_of_atoms": 0.333, "formation_energy_eV_per_atom": -0.773, "structure_is_from": "the Materials Project"}], "energy_above_that_mixture_meV_per_atom": 65}, "structure": {"cell": {"a": 7.13, "c": 3.798}, "sites": [["Y", "1a", 0, 0, 0], ["Zr", "2c", "1/3", "2/3", 0], ["Ga", "6k", 0.3359, 0, 0.5]], "relaxed_in": "r²SCAN", "before_relaxation": {"source": "a calculated one from the Alexandria database", "space_group": "P6/mmm", "cell": {"a": 7.212, "c": 3.777}, "sites": [["Y", "1a", 0, 0, 0], ["Zr", "2c", "1/3", "2/3", 0], ["Ga", "6k", 0.3359, 0, 0.5]]}}, "notes_on_the_results": {"notes": ["The ZrGa₂ in the mixture lies 26 meV per atom below a measured form, which is in space group Cmmm (COD 1522709).", "No lower state came from starting with parallel spins."]}, "run_times": {"relaxation_and_ground_state": ["The learned potential PET-MAD, first guess at the structure, which DFT may not use (9 atoms): 12 s on 4 vCPUs (Intel Xeon).", "r²SCAN single point, 5 runs (9 atoms): from 6 s (225 k-points, light settings) to 12 s (637 k-points) on 4 vCPUs (AMD EPYC), summing to 49 s.", "r²SCAN relaxation (9 atoms, 250 k-points, 6 steps): 15 s on 4 vCPUs (AMD EPYC).", "r²SCAN relaxation (9 atoms, 637 k-points, 4 steps): 10 s on 16 vCPUs (Intel Xeon).", "r²SCAN single point with band energies (9 atoms, 396 k-points, bands at 128 k-points): 7 s on 16 vCPUs (AMD EPYC).", "Together these used 9.6 vCPU-minutes."]}}